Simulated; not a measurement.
{"formula": "Au2InSn3", "space_group": "Ibam", "property": "plasma frequency and Fermi velocity", "method": {"name": "r²SCAN", "program": "The DFT code and BoltzTraP2 26.3.1", "known_error": "In our tests on 28 metals, its plasma frequencies missed the measured ones by 13% in the median and were mostly too high, most of all in the magnets Fe and FeSn, at 1.7 and 2.6 times the measured."}, "notes": ["BoltzTraP2 interpolated the bands from 6717 irreducible k-points. The sums over the Fermi surface are at 300 K, without spin–orbit coupling. The plasma frequency is Drude's, unscreened. All electrons are taken to have one mean free path λ, which isn't calculated. Correlations that make electrons heavier are left out.", "The remaining notes are on the crystal's structure and ground state.", "r²SCAN puts grey tin, the reference for Sn, about 0.1 eV per atom too far below white tin, the metal (against the real difference in Mehl et al., arXiv:2010.07168). So a metal's formation energy can be about 0.1 eV too high for each Sn atom, as our fit to measured intermetallics also finds, with a wide scatter. That changes its energy above the hull only where elemental Sn is a competing phase."], "values": {"plasma_frequency_eV": 5.52, "rms_fermi_velocity_1e5_m_per_s": 8.44, "resistivity_times_mean_free_path_1e-16_ohm_m2": 14.5, "lowest_plasma_frequency_eV": 5.25, "highest_plasma_frequency_eV": 5.68, "resistivity_times_mean_free_path_along_best_axis_1e-16_ohm_m2": 13.7, "resistivity_times_mean_free_path_along_worst_axis_1e-16_ohm_m2": 15.7}, "structure": {"cell": {"a": 6.785, "b": 13.239, "c": 6.929}, "sites": [["Au", "8j", 0.2059, 0.3642, 0], ["In", "4c", 0, 0, 0], ["Sn", "4b", 0.5, 0, 0.25], ["Sn", "8g", 0, 0.2324, 0.25]], "relaxed_in": "r²SCAN", "starting_structure": "a calculated one from the Alexandria database"}, "ground_state": {"method": "r²SCAN", "program": "dft", "energy_above_hull_meV_per_atom": 107, "magnetic_order": "none"}, "notes_on_the_results": {"notes": ["The plasma frequency is 5.68 eV along b, 5.62 along a and 5.25 along c, with a root mean square of 5.52. On their own k-mesh, these sums have 0.42 states per eV and atom at the Fermi level.", "The resistivity times λ is 13.7 × 10⁻¹⁶ Ω m² along b, 14.0 along a and 15.7 along c, with a harmonic mean of 14.5."]}, "run_times": {"this_property": ["r²SCAN single point with band energies, 16 runs (12 atoms, 147 k-points): from 17 s (bands at 129 k-points) to 2.5 min (bands at 1,344 k-points) on 16 vCPUs, summing to 13 min.", "BoltzTraP2, band interpolation and Boltzmann transport, 5 runs (12 atoms, 6 bands): from 9 s (48 irreducible k-points) to 47 s (2,226 irreducible k-points) on 4 vCPUs (AMD EPYC), summing to 1.7 min.", "BoltzTraP2, band interpolation and Boltzmann transport (12 atoms, 6 bands, 6,717 irreducible k-points): 2.5 min on 32 vCPUs (AMD EPYC).", "Together these used 4.9 vCPU-hours."]}}